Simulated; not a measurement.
{"formula": "CaMg14TiO16", "space_group": "Pmmm", "property": "magnetic ordering temperature, exchange couplings and magnons", "method": {"name": "r²SCAN linear response, with a classical Monte Carlo", "program": "The DFT code and UppASD 6.0.2", "known_error": "On insulators it came within a fifth of the measured ordering temperature for 10 of 16 in our first test, but within a quarter for only 3 of 11 in a second, where it gave 0.5 to 5 times the measured one."}, "notes": ["The spins are turned slightly, with all the electrons free to relax, and the energy is mapped on E = −Σ J e·e over pairs of unit vectors, so a positive J favours parallel spins.", "The magnons are from linear spin-wave theory without anisotropy.", "The response is on a k-mesh of 48 points, with 652 empty bands and a smearing of 0.05 eV.", "The response leaves out the U with which the crystal was relaxed.", "The Curie–Weiss temperature is much rougher than an ordering temperature, and can have the wrong sign where couplings compete.", "A coupling's neighbours are the number of such pairs that an atom of its first site has, on average.", "With the same couplings, quantum spins S would have mean-field and Curie–Weiss temperatures (S + 1)/S times as large as these classical ones.", "The remaining notes are on the crystal's structure and ground state.", "In our tests on oxides, the gap in r²SCAN with a U missed measured ones by 0.5 eV on average, and was about as often too wide as too narrow.", "r²SCAN+U can choose the wrong magnetic order, or give one to a crystal that really has none."], "caution": "Some of these results are doubtful; see the notes after them.", "values": {"neel_temperature_K": null, "mean_field_temperature_K": 169, "curie_weiss_temperature_K": -160, "model_keeps_the_order": true, "magnon_bandwidth_meV": 46, "fastest_magnon_speed_km_per_s": 30, "slowest_magnon_speed_km_per_s": 0.81, "mean_spins_with_what_they_induce_μB": {"Ti": 1.95}, "chief_couplings": [{"pair": "Ti–Ti", "distance_Å": 4.28, "neighbours": 2, "spins": "opposed", "J_meV": -21.1}, {"pair": "Ti–Ti", "distance_Å": 8.55, "neighbours": 2, "spins": "parallel", "J_meV": 0.7}, {"pair": "Ti–Ti", "distance_Å": 8.55, "neighbours": 4, "spins": "half opposed", "J_meV": -0.1}]}, "structure": {"cell": {"a": 4.278, "b": 8.544, "c": 8.547}, "sites": [["Ca", "1a", 0, 0, 0], ["Mg", "1e", 0, 0.5, 0], ["Mg", "1g", 0, 0.5, 0.5], ["Mg", "2o", 0.5, 0.2568, 0], ["Mg", "2p", 0.5, 0.253, 0.5], ["Mg", "2s", 0.5, 0, 0.2515], ["Mg", "2t", 0.5, 0.5, 0.2508], ["Mg", "4u", 0, 0.255, 0.2532], ["Ti", "1c", 0, 0, 0.5], ["O", "1b", 0.5, 0, 0], ["O", "1d", 0.5, 0, 0.5], ["O", "1f", 0.5, 0.5, 0], ["O", "1h", 0.5, 0.5, 0.5], ["O", "2m", 0, 0.2642, 0], ["O", "2n", 0, 0.2622, 0.5], ["O", "2q", 0, 0, 0.2573], ["O", "2r", 0, 0.5, 0.2508], ["O", "4v", 0.5, 0.2494, 0.2501]], "relaxed_in": "r²SCAN+U (U = 1.4 eV on Ti)", "starting_structure": "a calculated one from the Alexandria database"}, "ground_state": {"method": "r²SCAN+U", "program": "dft", "energy_above_hull_meV_per_atom": 70, "magnetic_order": "antiferromagnetic"}, "notes_on_the_results": {"notes": ["In this calculation it is an insulator, with a gap of 0.42 eV. That is judged on a k-mesh, between whose points so narrow a gap may close.", "All of one atom's couplings add up to: Ti +43.7 meV. In such a sum each counts as positive where it favours this order. The model fades them out between 7 and 14 Å, and each sum is of the faded ones, though the chief couplings are given whole. In the model, parallel spins lie 43 meV per spin above this order, with the structure held.", "In the model this order is stable against every small turn, so no spiral, canting or other order lies lower.", "In a classical Monte Carlo (UppASD) it orders at 18 K, against 169 K in mean field. Its couplings of over a twentieth of the strongest join the spins only into chains. The Monte Carlo's figure then rests on what little holds the order together, and on the shape of the sample that was simulated, so it isn't given as a value. Whether and where the real crystal orders would also depend on quantum fluctuations and on the anisotropy, which is left out.", "The remaining notes are on the crystal's structure and ground state.", "The lowest calculated mixture of competing phases rests on the fitted energy of Ti, with which that metal's compounds are usually off by 0.1 eV for each of its atoms, and seldom by over 0.3. Alloys and other metal-rich compounds of Ti are left out in r²SCAN+U, and one of them might lower the mixture."]}, "run_times": {"this_property": ["r²SCAN single point (64 atoms, 36 k-points, spin-polarised, light settings): 35 s on 16 vCPUs (AMD EPYC).", "r²SCAN single point with exchange couplings (64 atoms, 48 k-points, spin-polarised): 19 min on 32 vCPUs (Intel Xeon).", "UppASD, classical Heisenberg Monte Carlo temperature scan with the model's ground state and spin waves (2 spins and 38 couplings per cell, supercells of some thousands of spins): 29 s on 16 vCPUs (AMD EPYC).", "Together these used 10 vCPU-hours."]}}